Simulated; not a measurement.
{"step": "CH3C(CH)NH2* → CH3C(C)NH2* + H*", "face": "Co(0001)", "about": "Part of a network of reactions for the thermal atomic layer deposition of Co on itself. The slab was cut from the crystal at rev-vdW-DF2's lattice (a = 2.478, c = 4.003 Å), and is 6.0 Å thick, with its lowest 50% of atoms held. It's a magnet in rev-vdW-DF2, with up to 1.7 μB on an atom, and the learned potentials that proposed its structures take no spin. In rev-vdW-DF2's tests of this slab with Cl, CO and an adatom, a finer k-mesh than the energies' moved an energy of adsorption by up to 0.02 eV (1.2%), a wider cell (where the site was the same) by 0.01 eV (0.7%), and more held layers by 0.02 eV (0.9%), where the percentages are of those energies' mean size. r²SCAN+rVV10 makes the clean slab a stronger magnet than rev-vdW-DF2 does (1.80 μB an atom against 1.67), and can stand apart on it: counted from CH₄ and H₂, it puts a C atom 0.67 eV higher, against at most 0.13 on the pure metals without spin.", "method": "Plane-wave PAW DFT in our DFT code. rev-vdW-DF2 made the structures and vibrations, from starts that learned potentials proposed, and r²SCAN+rVV10, optB88-vdW and RPBE are single points on those structures. optB88-vdW is close kin to rev-vdW-DF2, so their agreement shows little, and RPBE has no dispersion, so it binds large fragments too weakly. A star marks what is adsorbed. Each fragment is alone in its cell on a clean face, where a film that grows is crowded and rough. Energies are electronic, with no zero-point energy unless they say so. The slab is Co64, with its lowest 32 atoms held, in a cell of 0.85 nm² by 22.5 Å, with a dipole correction. Its k-mesh is 2×2 shifted for structures and 3×3 shifted for energies, which are extrapolated from a Gaussian smearing of 0.2 eV. Each energy had a search for lower electronic states. rev-vdW-DF2's also tested for a magnet, and the other methods have spin only where it found one. Wavenumbers are with the slab held still, so by the reduced mass the stretch of a bond to one of its atoms is too low, by up to about half where that atom is much the lighter. Reactants and products are each at their lowest found, and apart, from runs that aren't among those timed here. Atoms count as bonded within 1.22 times the sum of their covalent radii plus 0.1 Å, and hollows of different stacking aren't told apart.", "search": "The learned potential PET-MAD began 18 scans and 40 guesses with the bonds half made, and refined the lowest, which it also tried at 24 other places. Another learned potential climbed from 32 copies of the lowest tops. DFT tried 2 of the lowest paths, and a lower one may exist. Moves between sites and conformers are taken to be faster than the step. One calculator jumped between all these structures, which is the likely cause of any warning on its trajectory's energy.", "known_errors": ["Against 15 barriers of small molecules on Ru, Rh, Ir and NiAl, derived from measurements (three are those of functionals that match molecular beams, one of them RPBE), the mean absolute error was 0.41 eV (46% of the mean size) in rev-vdW-DF2, 0.50 (55%) in r²SCAN+rVV10, 0.35 (39%) in optB88-vdW and 0.16 (18%) in RPBE. On average rev-vdW-DF2 put the 7 from the gas 0.56 eV (77%) too low, the 5 splittings on the surface 0.29 eV (31%) too low and the 3 recombinations 0.28 eV (22%) too high. In rev-vdW-DF2, 29 differences between them of over 0.2 eV (0.87 on average) were 58% off, and 86% had the right sign. So rev-vdW-DF2 missed our pass mark (0.2 eV and 25%, with differences under 50% off and 85% right in sign). RPBE met it. Trends between faces are barely tested. No measured case had a halogen, a precursor or a large ligand, or was on Mo or a silicide.", "A random 162 steps were searched again on PET-MAD alone, about three times as hard and from another seed. In rev-vdW-DF2 its top was over 0.1 eV lower (about 14% of a typical barrier) in 24, and that much higher in 11. Only 10 of the lower ones were converged saddles that lead to the products, and those were at most 0.5 eV lower.", "As a test of the program alone, VASP made r²SCAN+rVV10 single points on the same structures for 1099 steps of smaller fragments without spin. Its barriers differed from our DFT code's by a mean 0.004 eV (0.6% of their mean size), and by at most 0.03."], "outcome": "The top is a saddle that was converged on DFT's forces, with a negative curvature along its mode. DFT relaxations from its two sides gave the structures before and after it. Those could stop at 0.05 eV/Å, so either may be a shelf and no true minimum.", "top_above_the_reactants_eV": {"rev-vdW-DF2": 0.45, "r²SCAN+rVV10": 0.67, "optB88-vdW": 0.49, "RPBE": 0.54, "range": "0.22 eV, 41% of their mean size (0.22 eV without RPBE)"}, "reaction_energy_eV": {"rev-vdW-DF2": -0.1, "r²SCAN+rVV10": 0.07, "optB88-vdW": -0.08, "RPBE": -0.05, "range": "0.17 eV, of values near zero (0.17 eV without RPBE)", "signs": "differ"}, "rates": {"about": "By transition-state theory, at kT/h over the highest in free energy of the top and the two sides, with no tunnelling, diffusion or count of equivalent paths. Where two fragments meet, a constant is per site, and is to be multiplied by both coverages. The adsorbate's atoms vibrate harmonically on a rigid slab, with imaginary modes and those under 50 cm⁻¹ raised to that, which understates the entropy of what is loosely bound.", "°C": [200, 300, 400], "forward": {"rev-vdW-DF2_zero_point_change_to_the_top_eV": -0.12, "rev-vdW-DF2_prefactor_over_the_top_at_300_°C_per_s": "1.1e+13", "log10_rate_constant_per_s": {"rev-vdW-DF2": [9.4, 10.1, 10.6], "r²SCAN+rVV10": [7.1, 8.2, 9.0], "optB88-vdW": [9.1, 9.9, 10.4], "RPBE": [8.5, 9.4, 10.0], "range": [2.3, 1.9, 1.6], "range_without_RPBE": [2.3, 1.9, 1.6]}}, "backward": {"rev-vdW-DF2_zero_point_change_to_the_top_eV": -0.04, "rev-vdW-DF2_prefactor_over_the_top_at_300_°C_per_s": "1.4e+13", "log10_rate_constant_per_s": {"rev-vdW-DF2": [7.5, 8.6, 9.3], "r²SCAN+rVV10": [7.0, 8.1, 8.9], "optB88-vdW": [7.4, 8.5, 9.2], "RPBE": [7.1, 8.2, 9.0], "range": [0.5, 0.5, 0.4], "range_without_RPBE": [0.5, 0.5, 0.4]}}}, "in_rev-vdW-DF2": {"apart": {"CH3C(CH)NH2*": "C to 3 Co; C to 1 Co; N to 1 Co", "CH3C(C)NH2*": "C to 3 Co; C to 1 Co; N to 1 Co", "H*": "H to 3 Co"}, "along_the_path": {"before": {"eV_against_the_top_on_the_structures_mesh": -0.45, "parting_C1–H2_Å": 1.14, "bonded": "C to 3 Co; C to 1 Co; N to 1 Co"}, "top": {"eV_against_the_top_on_the_structures_mesh": 0.0, "parting_C1–H2_Å": 1.68, "bonded": "C to 3 Co; H to 1 Co; C to 1 Co; N to 1 Co"}, "after": {"eV_against_the_top_on_the_structures_mesh": -0.57, "parting_C1–H2_Å": 2.96, "bonded": "C to 3 Co; H to 3 Co; C to 1 Co; N to 1 Co"}}, "at_the_top": {"bonds_to_the_slab_Å": {"C1–Co(s)": [1.84, 1.87, 1.93], "H2–Co(s)": [1.52], "C3–Co(s)": [2.09], "N8–Co(s)": [2.09]}, "own_bonds_Å": {"C1–C3": 1.41, "C3–C4": 1.5, "C3–N8": 1.48}, "bader_charge_e": -0.54, "bader_charges_e": {"C1": -0.47, "C3": 0.19, "C4": 0.03, "N8": -1.0}, "work_function_eV": {"clean": 5.21, "with_it": 4.03}, "d_band_centre_of_the_bonded_atoms_when_clean_eV": -1.39, "moment_of_the_cell_μB": {"clean": 106.89, "with_it": 104.34}, "largest_move_of_a_slab_atom_Å": 0.13, "wavenumbers_cm-1": "747i 121 127 192 227 273 312 321 359 470 503 555 612 821 939 970 1006 1103 1151 1352 1372 1422 1432 1551 1835 2901 2970 3022 3303 3403", "structure_Å": "C1 0.00 0.00 1.19; H2 1.47 -0.67 1.63; C3 -0.35 1.09 2.01; C4 0.48 1.67 3.12; H5 0.22 1.21 4.09; H6 1.55 1.50 2.93; H7 0.32 2.76 3.21; N8 -1.81 1.31 2.12; H9 -2.01 2.17 2.65; H10 -2.28 0.53 2.58; Co(s) -1.21 -0.77 -0.02; Co(s) 1.33 -0.70 0.12; Co(s) 0.08 1.52 0.02; Co(s) -2.42 1.46 0.13"}}, "run_times": ["a search for a fragment's poses with the learned potential PET-MAD (74 atoms): 424 s on 16 vCPUs (AMD EPYC).", "a search for a step's saddles with the learned potential PET-MAD (74 atoms): 721 s on 16 vCPUs (AMD EPYC).", "rev-vdW-DF2 search for a saddle and its ends in our DFT code, with the learned potential PET-MAD choosing the steps (74 atoms): 916 s on 16 vCPUs (AMD EPYC).", "rev-vdW-DF2 relaxation of a slab in our DFT code (64 atoms): 82 s on 16 vCPUs (Intel Xeon).", "rev-vdW-DF2 single point on a slab in our DFT code, with a search for lower electronic states, 3 runs (64 to 74 atoms): 138 to 294 s each on 16 vCPUs (AMD EPYC, Intel Xeon).", "r²SCAN+rVV10 single point on a slab in our DFT code, with a search for lower electronic states, 2 runs (64 to 74 atoms): 241 to 582 s each on 16 vCPUs (AMD EPYC, Intel Xeon).", "optB88-vdW single point on a slab in our DFT code, with a search for lower electronic states, 2 runs (64 to 74 atoms): 277 to 907 s each on 16 vCPUs (Intel Xeon).", "RPBE single point on a slab in our DFT code, with a search for lower electronic states, 2 runs (64 to 74 atoms): 124 to 251 s each on 16 vCPUs (AMD EPYC, Intel Xeon).", "searches for saddles and their ends with a learned potential, and not DFT (74 atoms): 18 s on one shared H100.", "rev-vdW-DF2 force constants of an adsorbate by finite differences in our DFT code, 2 runs (74 atoms): 531 to 678 s each on 16 vCPUs (AMD EPYC)."]}